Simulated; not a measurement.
{"property": "core-level binding energies and their shifts (XPS)", "surface": "amorphous InGaZnO₄ with 6.9 OH per nm²", "species": "Si2Cl6 (hexachlorodisilane), adsorbed whole. 1 of its Si is bonded to 2 O of the surface; 1 of its Cl is bonded to 1 Zn of the surface; 1 of its Cl is bonded to 1 In of the surface. It accepts 2 hydrogen bonds. Within the slab 2 Zn–O and 1 In–O bonds opened and 2 Ga–O bonds formed.", "structure_from": "r²SCAN+rVV10 in our DFT code relaxed it, after a search with a learned potential. It's the lowest structure found in which the adsorbate stays whole, but the search also met a lower product of a reaction. In that functional it lies at -1.66 eV from the clean slab and the free adsorbate.", "series": ["Core levels after adsorption of Si2Cl6 on hydroxylated amorphous oxides, changing the oxide"], "slab": "The slab was cut from a glass that the learned potential PET-MAD-S 1.6 quenched from the melt, and that r²SCAN+rVV10 relaxed to zero stress. Its lower part is held, and carries three split water molecules. That potential placed the water, and annealed the slab, and r²SCAN+rVV10 then chose among several forms. Here its cell has 55 O, 12 Zn, 12 In, 12 Ga, 14 H, 2 Si and 6 Cl in all, on 1.16 nm², which makes 0.86 of the added species per nm². This is one patch of 1.2 nm² of one glass, whose sites differ from each other and from other patches'. The clean face is metastable, as a rearranged form of a slab of 105 atoms lies about 0.4 eV lower in r²SCAN+rVV10.", "definition": "A binding energy is the energy that takes one electron out of that atom's core shell, with the other electrons relaxed and the nuclei held, as in the main line of an X-ray photoelectron spectrum (XPS). It counts from the clean face's vacuum level, with the substrate's own lines held where they are on the clean face, as spectra are aligned in practice. A measured spectrum counts from the sample's Fermi level, and so lies several eV lower, so it's the distances between the lines here, the substrate's included, that compare with one. A shift is this line less the other, so that a positive one is a higher binding energy. Its initial-state part is the change in the depth of the shell's Kohn–Sham level without a hole, and its final-state part is the rest, which is negative where the hole is better screened. Satellites, multiplets and vibrations are left out.", "method": "Plane-wave PAW DFT in VASP 6.6.1, in r²SCAN, HSE06 and PBEsol, all on that one structure, with a cutoff of 450 eV, real-space projectors, Gaussian smearing of 0.05 eV, the Γ point, and the Coulomb kernel cut off across the vacuum. The PAW files are O, Zn, In_d, Ga_d, H, Si_GW and Cl_GW. Each energy is the difference of two self-consistent total energies, with and without the hole (ΔSCF). The hole is spherical and has no spin, and the rest of the core is frozen. The runs have no spin. The electron leaves the slab. Our own classical correction turns the thin slab, with a hole in every cell, into a thick solid with one hole. It treats the hole as a charge in a layered dielectric (after Komsa and Pasquarello, Phys. Rev. Lett. 110, 095505, 2013), whose permittivity is the slab's own answer to a field in r²SCAN. With a hole the bands' fillings are held, with few or no empty bands, so VASP's warnings of too few bands and of their order are expected. The energy is minimised until a step gains under 3 meV, or for at most 16 steps (twice, if those still gain over 30), in PBEsol from the ground state's orbitals, and then in each other functional from the last one's. That aims at the state which grows out of the ground state, though where the hole pulls an empty level down, electrons can drift into it. Charges are Bader's, from critic2, and count the hole's own. They're only a rough guide to a shift, since a hole makes its atom's basin swell, and the border between two atoms of one element moves easily. So a species' gain of Bader electrons overstates what the hole draws from the slab, most of all where its atom is bonded to the surface. A bond here is a distance within about 0.4 Å of the sum of two covalent radii.", "scale": "The calculation gives only differences, so each functional is made to match one measured line of each element, which no shift depends on: Si 2p3/2 at 107.1 eV in SiH4 gas (our estimate from the 107.3 eV that Ozaki et al., 2016 give for Si 2p, which we take for the doublet's centre); Cl 2p3/2 at 207.39 eV in HCl gas (as given by Beach, 1985); O 1s at 539.9 eV in H2O gas (as given by Ozaki et al., 2016); In 3d5/2 at 443.9 eV from the Fermi level in indium (as given by the X-Ray Data Booklet), with HSE06 made to match r²SCAN on InMe3 gas instead; Zn 2p3/2 at 1021.8 eV from the Fermi level in zinc (as given by the X-Ray Data Booklet), with HSE06 made to match r²SCAN on ZnMe2 gas instead; Ga 2p3/2 at 1116.4 eV from the Fermi level in gallium (as given by the X-Ray Data Booklet), with HSE06 made to match r²SCAN on GaMe3 gas instead. ", "known_errors": "Our lab check was on OH, water and small molecules on oxides, half of them on TiO₂. r²SCAN missed 14 measured shifts between two lines of one element in one sample by 0.30 eV on average, or 11% of their mean size (HSE06 by 0.31 eV and PBEsol by 0.29 eV), and by 1.1 at most, and had the right sign in 14 of the 14 of 0.2 eV or more. It missed 4 distances between lines of unlike elements by 0.34 eV on average, or 0.16% (HSE06 by 0.26 eV and PBEsol by 0.53 eV), and by 0.5 at most. That met our own marks. It had no case like this one, with such a species on this sort of substrate, so these values' errors may be larger. The scale of In, Zn and Ga is set in a metallic crystal, and carries over to other materials less well. On such scales r²SCAN's binding energies of gases were off from measurements by -0.1 to +0.1 eV for Sn, -1.2 to -0.3 eV for Ti, -1.1 to -0.3 eV for Cr, +0.3 to +0.4 eV for Fe and +0.2 to +0.9 eV for Co (at most 0.3%), and no other element was tested. A distance between such a line and another element's has that error too, and shifts between like compounds should be surer. On the molecules by which we chose the PAW files, r²SCAN's shifts differed on average from those of all-electron PySCF, whose whole core relaxes, by 0.18 eV for Si (7%; 6 molecules; 0.11 eV in the final-state part alone), 0.09 eV for Cl (3%; 7 molecules; 0.03 eV in the final-state part alone), 0.03 eV for O (2%; 8 molecules; 0.05 eV in the final-state part alone), 0.04 eV for In (2%; 3 molecules; 0.08 eV in the final-state part alone), 0.14 eV for Zn (6%; 3 molecules; 0.29 eV in the final-state part alone) and 0.04 eV for Ga (2%; 4 molecules; 0.29 eV in the final-state part alone). In tests on a few insulators and semiconductors, a line moved by 0.03 eV on average and 0.16 at most with the holes twice as far apart, at the same coverage (21 holes, in PBEsol); by 0.03 eV on average and 0.10 at most with a thicker slab (9 holes, in PBEsol); by 0.01 eV on average and 0.08 at most with a finer k-mesh (15 holes, in PBEsol); by 0.03 eV on average and 0.13 at most with a cutoff of 600 eV and exact projectors (9 holes, in r²SCAN). Between our thin slabs of one compound, the distance of the substrate's own lines from each other varies by up to about 0.4 eV (0.7 in SrTiO₃). No shift of a surface species from a free molecule was checked against measurements, and such a one also has the error of the face's vacuum level. The lines are for this coverage, and include the field of the species in the other cells. In three PBEsol tests outside metals, a quarter of the coverage moved a line by 0.14 to 0.37 eV, or 14 to 27% of the species' change to the vacuum level. A line also depends on its structure: bonds 0.02 Å shorter moved one molecule's Hf 4f by 0.22 eV.", "not_calculated": "The lines of 3 further sorts of atom in or beside the species.", "substrate": {"about": "Its own lines are of a hole on one atom near the clean slab's middle, which is only 5 Å under its outermost atoms, moved by their initial-state shifts to the mean of that element's atoms there.", "binding_energy_eV": {"In 3d5/2": {"r²SCAN": 448.97, "HSE06": 449.05, "PBEsol": 448.82}, "Ga 2p3/2": {"r²SCAN": 1121.72, "HSE06": 1121.84, "PBEsol": 1121.49}, "Zn 2p3/2": {"r²SCAN": 1025.85, "HSE06": 1025.97, "PBEsol": 1025.75}, "O 1s": {"r²SCAN": 534.55, "HSE06": 534.54, "PBEsol": 534.64}}, "standard_deviation_of_those_atoms'_levels_in_r²SCAN_eV": {"In": 0.35, "Ga": 0.36, "Zn": 0.21, "O": 0.43}, "electronic_permittivity_in_the_slab's_middle_in_r²SCAN": 4.0, "change_of_the_vacuum_level_from_the_clean_face's_in_r²SCAN_eV": 0.7}, "lines": [{"line": "Si 2p3/2", "atom": "Si1", "which_is": "Si in Si2Cl6, bonded to 3 Cl and Si, and to 2 O of the surface", "atoms_like_it_with_itself": 1, "bond_lengths_ang": {"Cl": [2.22, 2.26, 2.32], "Si": [2.4], "surface O": [1.74, 1.75]}, "height_over_the_clean_face's_outermost_heavy_atom_ang": -0.1, "binding_energy_eV": {"r²SCAN": 107.42, "HSE06": 107.59, "PBEsol": 107.16}, "shifts": [{"from": "free Si2Cl6's Si bonded to 3 Cl and Si", "eV": {"r²SCAN": -1.77, "HSE06": -1.71, "PBEsol": -1.89}, "initial-state_part_in_r²SCAN_eV": -0.59, "final-state_part_in_r²SCAN_eV": -1.18}], "in_r²SCAN": {"bader_charge_without_and_with_the_hole_e": [2.73, 1.89], "species'_gain_of_bader_electrons_with_the_hole": 0.38, "correction_for_the_hole's_images_already_included_eV": 2.95}}, {"line": "Cl 2p3/2", "atom": "Cl2", "which_is": "Cl in Si2Cl6, bonded to Si, and to Zn of the surface", "atoms_like_it_with_itself": 1, "bond_lengths_ang": {"Si": [2.26], "surface Zn": [2.56]}, "height_over_the_clean_face's_outermost_heavy_atom_ang": 0.8, "binding_energy_eV": {"r²SCAN": 203.71, "HSE06": 203.74, "PBEsol": 203.67}, "shifts": [{"from": "free Si2Cl6's Cl bonded to Si", "eV": {"r²SCAN": -2.75, "HSE06": -2.73, "PBEsol": -2.75}, "initial-state_part_in_r²SCAN_eV": -1.4, "final-state_part_in_r²SCAN_eV": -1.35}], "in_r²SCAN": {"bader_charge_without_and_with_the_hole_e": [-0.72, -0.01], "species'_gain_of_bader_electrons_with_the_hole": 0.2, "correction_for_the_hole's_images_already_included_eV": 2.97}}, {"line": "Si 2p3/2", "atom": "Si3", "which_is": "Si in Si2Cl6, bonded to 3 Cl and Si", "atoms_like_it_with_itself": 1, "bond_lengths_ang": {"Cl": [2.05, 2.05, 2.22], "Si": [2.4]}, "height_over_the_clean_face's_outermost_heavy_atom_ang": 1.7, "binding_energy_eV": {"r²SCAN": 107.16, "HSE06": 107.34, "PBEsol": 106.98}, "shifts": [{"from": "free Si2Cl6's Si bonded to 3 Cl and Si", "eV": {"r²SCAN": -2.03, "HSE06": -1.96, "PBEsol": -2.07}, "initial-state_part_in_r²SCAN_eV": -0.96, "final-state_part_in_r²SCAN_eV": -1.07}], "in_r²SCAN": {"bader_charge_without_and_with_the_hole_e": [1.74, 1.3], "species'_gain_of_bader_electrons_with_the_hole": 0.19, "correction_for_the_hole's_images_already_included_eV": 3.12}}, {"line": "Cl 2p3/2", "atom": "Cl4", "which_is": "Cl in Si2Cl6, bonded to Si, and to In of the surface", "atoms_like_it_with_itself": 1, "bond_lengths_ang": {"Si": [2.22], "surface In": [2.79]}, "height_over_the_clean_face's_outermost_heavy_atom_ang": 1.1, "binding_energy_eV": {"r²SCAN": 204.68, "HSE06": 204.71, "PBEsol": 204.54}, "shifts": [{"from": "free Si2Cl6's Cl bonded to Si", "eV": {"r²SCAN": -1.78, "HSE06": -1.75, "PBEsol": -1.88}, "initial-state_part_in_r²SCAN_eV": -0.36, "final-state_part_in_r²SCAN_eV": -1.42}], "in_r²SCAN": {"bader_charge_without_and_with_the_hole_e": [-0.72, -0.02], "species'_gain_of_bader_electrons_with_the_hole": 0.17, "correction_for_the_hole's_images_already_included_eV": 3.04}}, {"line": "Cl 2p3/2", "atom": "Cl5", "which_is": "Cl in Si2Cl6, bonded to Si", "atoms_like_it_with_itself": 2, "bond_lengths_ang": {"Si": [2.22]}, "hydrogen_bonds": ["accepted from O, 2.58 Å from the H", "accepted from O, 2.30 Å from the H"], "height_over_the_clean_face's_outermost_heavy_atom_ang": 0.9, "binding_energy_eV": {"r²SCAN": 203.4, "HSE06": 203.41, "PBEsol": 203.38}, "shifts": [{"from": "free Si2Cl6's Cl bonded to Si", "eV": {"r²SCAN": -3.06, "HSE06": -3.05, "PBEsol": -3.05}, "initial-state_part_in_r²SCAN_eV": -1.76, "final-state_part_in_r²SCAN_eV": -1.3}], "in_r²SCAN": {"bader_charge_without_and_with_the_hole_e": [-0.74, -0.01], "species'_gain_of_bader_electrons_with_the_hole": 0.17, "range_of_the_like_atoms'_initial-state_shifts_from_this_one_eV": [0.0, 0.3], "correction_for_the_hole's_images_already_included_eV": 3.01}}, {"line": "Cl 2p3/2", "atom": "Cl6", "which_is": "Cl in Si2Cl6, bonded to Si", "atoms_like_it_with_itself": 2, "bond_lengths_ang": {"Si": [2.05]}, "height_over_the_clean_face's_outermost_heavy_atom_ang": 3.4, "binding_energy_eV": {"r²SCAN": 204.52, "HSE06": 204.55, "PBEsol": 204.41}, "shifts": [{"from": "free Si2Cl6's Cl bonded to Si", "eV": {"r²SCAN": -1.94, "HSE06": -1.91, "PBEsol": -2.01}, "initial-state_part_in_r²SCAN_eV": -0.92, "final-state_part_in_r²SCAN_eV": -1.02}], "in_r²SCAN": {"bader_charge_without_and_with_the_hole_e": [-0.73, 0.02], "species'_gain_of_bader_electrons_with_the_hole": 0.16, "correction_for_the_hole's_images_already_included_eV": 3.29}}, {"line": "O 1s", "atom": "O7", "which_is": "surface O bonded to H and Zn, and to Si of the species", "atoms_like_it_with_itself": 2, "bond_lengths_ang": {"H": [0.98], "Zn": [1.96], "species Si": [1.75]}, "hydrogen_bonds": ["donated to O, 1.87 Å from the H"], "height_over_the_clean_face's_outermost_heavy_atom_ang": -0.8, "binding_energy_eV": {"r²SCAN": 536.92, "HSE06": 536.93, "PBEsol": 536.85}, "shifts": [{"from": "the substrate's own line", "eV": {"r²SCAN": 2.37, "HSE06": 2.39, "PBEsol": 2.21}, "initial-state_part_in_r²SCAN_eV": 1.17, "final-state_part_in_r²SCAN_eV": 1.2}], "in_r²SCAN": {"bader_charge_without_and_with_the_hole_e": [-1.44, -0.98], "range_of_the_like_atoms'_initial-state_shifts_from_this_one_eV": [0.0, 0.05], "correction_for_the_hole's_images_already_included_eV": 2.86}}, {"line": "In 3d5/2", "atom": "In8", "which_is": "surface In bonded to 4 O, and to Cl of the species", "atoms_like_it_with_itself": 1, "bond_lengths_ang": {"O": [2.0, 2.07, 2.13, 2.15], "species Cl": [2.79]}, "height_over_the_clean_face's_outermost_heavy_atom_ang": -1.4, "binding_energy_eV": {"r²SCAN": 450.08, "HSE06": 450.23, "PBEsol": 449.86}, "shifts": [{"from": "the substrate's own line", "eV": {"r²SCAN": 1.11, "HSE06": 1.18, "PBEsol": 1.04}, "initial-state_part_in_r²SCAN_eV": 1.01, "final-state_part_in_r²SCAN_eV": 0.1}], "in_r²SCAN": {"bader_charge_without_and_with_the_hole_e": [1.91, 2.3], "correction_for_the_hole's_images_already_included_eV": 2.76}}, {"line": "Zn 2p3/2", "atom": "Zn9", "which_is": "surface Zn bonded to 3 O, and to Cl of the species", "atoms_like_it_with_itself": 1, "bond_lengths_ang": {"O": [1.84, 1.93, 2.11], "species Cl": [2.56]}, "height_over_the_clean_face's_outermost_heavy_atom_ang": -0.8, "binding_energy_eV": {"r²SCAN": 1026.77, "HSE06": 1026.9, "PBEsol": 1026.6}, "shifts": [{"from": "the substrate's own line", "eV": {"r²SCAN": 0.92, "HSE06": 0.93, "PBEsol": 0.85}, "initial-state_part_in_r²SCAN_eV": 0.72, "final-state_part_in_r²SCAN_eV": 0.2}], "in_r²SCAN": {"bader_charge_without_and_with_the_hole_e": [1.3, 1.88], "correction_for_the_hole's_images_already_included_eV": 2.81}}, {"line": "Ga 2p3/2", "atom": "Ga10", "which_is": "surface Ga bonded to 5 O", "atoms_like_it_with_itself": 1, "bond_lengths_ang": {"O": [1.8, 1.87, 1.88, 1.95, 2.26]}, "height_over_the_clean_face's_outermost_heavy_atom_ang": -1.4, "binding_energy_eV": {"r²SCAN": 1121.53, "HSE06": 1121.65, "PBEsol": 1121.32}, "shifts": [{"from": "the substrate's own line", "eV": {"r²SCAN": -0.19, "HSE06": -0.19, "PBEsol": -0.17}, "initial-state_part_in_r²SCAN_eV": -0.61, "final-state_part_in_r²SCAN_eV": 0.42}], "in_r²SCAN": {"bader_charge_without_and_with_the_hole_e": [1.92, 2.32], "correction_for_the_hole's_images_already_included_eV": 2.76}}, {"line": "Ga 2p3/2", "atom": "Ga11", "which_is": "surface Ga bonded to 5 O", "atoms_like_it_with_itself": 1, "bond_lengths_ang": {"O": [1.85, 1.89, 1.94, 1.98, 2.03]}, "height_over_the_clean_face's_outermost_heavy_atom_ang": -4.4, "binding_energy_eV": {"r²SCAN": 1121.67, "HSE06": 1121.81, "PBEsol": 1121.44}, "shifts": [{"from": "the substrate's own line", "eV": {"r²SCAN": -0.05, "HSE06": -0.03, "PBEsol": -0.05}, "initial-state_part_in_r²SCAN_eV": -0.18, "final-state_part_in_r²SCAN_eV": 0.13}], "in_r²SCAN": {"bader_charge_without_and_with_the_hole_e": [1.92, 2.31], "correction_for_the_hole's_images_already_included_eV": 2.62}}], "agreement_of_the_functionals": {"shifts_whose_sign_they_agree_on": 10, "shifts_whose_sign_they_disagree_on": 0, "other_shifts_within_0.1_eV_of_zero_in_one_or_more": 1, "their_mean_span": "0.09 eV, or 6% of the shifts' mean size"}, "clean_face's_top_atoms'_binding_energies_in_r²SCAN_eV": ["O bonded to H, Ga and In, 2.7 Å deep: 535.99", "O bonded to H, Ga and In, 0.3 Å deep: 537.20", "Ga bonded to 4 O, 2.0 Å deep: 1121.90", "Ga bonded to 4 O, 2.5 Å deep: 1122.23", "Zn bonded to 4 O, 1.8 Å deep: 1026.25", "In bonded to 5 O, 1.4 Å deep: 449.67", "O bonded to H and Ga, 0.0 Å deep: 536.09", "O bonded to H and Ga, 0.4 Å deep: 536.46", "O bonded to H and 2 Zn, 1.8 Å deep: 536.45", "O bonded to H, In and Zn, 0.5 Å deep: 535.83", "Ga bonded to 5 O, 1.8 Å deep: 1122.26"], "structure": {"about": "In Å, with z along the outward normal. The atoms with lines are numbered, and the rest of the species and the slab's nearest atoms follow.", "cell_ang": [[10.829, 0.0, 0.0], [0.318, 10.751, 0.0], [0.0, 0.0, 25.0]], "atoms": ["Si1 0.00 0.00 0.00", "Cl2 -1.65 -1.27 0.87", "Si3 0.15 1.56 1.82", "Cl4 -0.81 3.46 1.19", "Cl5 1.50 -1.26 1.04", "Cl6 -0.91 1.16 3.52", "O7 -1.24 1.03 -0.68", "In8 -1.21 4.54 -1.35", "Zn9 -3.57 -0.62 -0.70", "Ga10 -5.86 -2.57 -1.30", "Ga11 -6.94 -1.60 -4.29", "Cl 2.00 2.20 2.42", "Cl 1.63 1.33 -0.98", "H -2.00 1.28 -0.12", "O 0.06 -0.93 -1.47", "O -7.29 -3.53 -0.74", "O -4.11 -2.37 -0.65", "O -6.99 -3.45 -4.30", "O -5.85 -1.36 -2.71", "O -8.15 -0.50 -3.34", "O -3.86 1.17 -0.03", "O -5.02 -4.08 -2.22", "Zn -1.60 1.17 -2.60", "O -7.83 -1.36 -6.04", "O -1.43 3.07 -2.69", "O -5.30 -0.82 -5.18", "O -2.23 6.03 -0.33", "O -3.38 0.34 -2.56", "O 0.84 5.08 -1.14", "O -1.92 5.83 -2.92", "O -6.53 -0.64 -0.35", "H -7.24 -0.65 0.31", "H -0.67 -1.58 -1.59", "H -7.94 -3.00 -0.26", "H -4.43 1.22 0.75", "H 1.27 4.71 -0.37", "H -2.42 -1.61 -2.95"]}, "run_times": ["the ground state of a slab in VASP, in PBEsol and then r²SCAN and then HSE06, with its answer to a field (113 atoms): 2,272 s on 16 vCPUs (AMD EPYC).", "a core hole of a slab in VASP, in PBEsol and then r²SCAN and then HSE06, 11 runs (113 atoms): 1,001 to 1,653 s each on 16 vCPUs (AMD EPYC, Intel Xeon)."]}